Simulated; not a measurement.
{"reaction": "PMe2I → PMe2 + I", "what": "Loss of I from iododimethylphosphine as a radical, in the gas", "ligands": {"Me": "methyl"}, "about": "Each species is calculated as one uncharged molecule in vacuum, in its lowest form found, whatever its form in a real solid, liquid or vapour. Molecules are chosen to fill series, and some have never been made.", "series": ["Loss of I from MMe2I as a radical, in the gas", "Loss of X from PMe2X as a radical, in the gas", "Loss of I from PIZ2 as a radical, in the gas"], "method": {"program": "The DFT code, in Gaussian basis sets, with all electrons and scalar relativity (X2C).", "structures": "Shapes, conformers and spins were searched with the learned potential OrbMol-v2. The lowest few of each spin were then relaxed in PBE0-D3(BJ), which also gave the harmonic vibrations. That used x2c-TZVPPall on C and H, and the energies' basis on other atoms.", "energies": "Single points on those structures, each with a search for lower electronic states, in x2c-TZVPPall (quadruple zeta from K on) with added diffuse functions, and with no counterpoise correction. Open shells are unrestricted, and so is a singlet where that lowers it. Each species has the spin that is lowest in ωB97M-V, which is the main method. ωB97M(2) is a double hybrid.", "CCSD(T)": "On restricted Hartree–Fock orbitals, in x2c-TZVPPall, plus MP2's change on going to x2c-QZVPPall with added diffuse functions. Hf to Hg instead have cc-pwCVTZ-PP and cc-pwCVQZ-PP, with core potentials. The valence is correlated, with any shells just under it, and the rest is frozen. It isn't extrapolated to a complete basis.", "thermal_terms": "An ideal gas at 1 bar, of rigid rotors with PBE0-D3(BJ)'s unscaled harmonic vibrations. The entropy of modes under about 100 cm⁻¹ is damped by Grimme's formula. Only one conformer counts, so entropies and free energies of floppy molecules are rough. All the methods share these terms, and the spin–orbit shift.", "charges_and_bond_orders": "Intrinsic charges and spin populations come from the DFT code's own form of intrinsic atomic orbitals, and bond orders are Wiberg–Mayer indices in similar orbitals.", "spin_orbit_coupling": "Its shift is that of self-consistent two-component PBE0, in a triple-zeta basis with spin–orbit core potentials on heavy atoms. A light degenerate radical has its first-order lowering instead, and a free F, Cl or Br atom has its hydride's shift plus that lowering (an atom's from the DFT code's built-in PBE atom)."}, "check_against_measurements": "On 36 measured main-group bond enthalpies (nearly all to H, halogens or alkyls, and none of them to Ga or In), ωB97M-V is off by a mean of 10 kJ/mol (3.1%), and passes the marks that were set beforehand. Its changes between like molecules are 18% off, and 40 of the 40 clear ones have the right sign. The other methods' mean errors are PBE0-D3(BJ) 4.7% on 39, r²SCAN-D4 5.4% on 39, ωB97M(2) 3.3%, CCSD(T) 3.3% on 38. Cases that the two ωB97M functionals were probably fitted to don't count for those.", "check_of_the_search": "Of 139 random reactions that were searched again, with 2.5 times the effort and other random starts, 0 of 263 species and 2 of 32 saddles came out over 4 kJ/mol lower. The largest fall in a barrier was 41 kJ/mol (13%). The reaction enthalpies moved by a mean of 0.1 kJ/mol (0.04%). That leaves out 1 whose repeat hadn't ended.", "products_less_reactants": {"enthalpy_at_298_K_kJ_per_mol": {"ωB97M-V": 221.5, "PBE0-D3(BJ)": 227.3, "r²SCAN-D4": 219.4, "ωB97M(2)": 231.2, "CCSD(T)": 226.0}, "agreement": "The 5 values agree on its sign. They span 12 kJ/mol, or 5% of ωB97M-V's.", "its_parts_kJ_per_mol": {"ωB97M-V electronic energy": 256.7, "spin–orbit shift": -31.1, "PBE0-D3(BJ) zero-point energy": -6.9, "heating to 298 K": 2.8}, "PBE0-D3(BJ)_entropy_at_298_K_J_per_mol_K": 131, "ωB97M-V_Gibbs_energy_at_1_bar_kJ_per_mol": {"298 K": 182, "500 K": 156, "700 K": 130}, "D3(BJ)_dispersion's_part_of_PBE0's_value_kJ_per_mol": 10.1}, "the_broken_bond_in_PBE0-D3(BJ)": {"ligand": "I", "distances_Å": {"P–I": 2.461}, "bond_order": 0.94, "relaxed_force_constant_N_per_m": 166, "ligand's_intrinsic_charge_e": -0.17, "ligand's_Bader_charge_e": -0.26, "electronic_energy_to_part_the_unrelaxed_fragments_kJ_per_mol": 264, "their_relaxation_afterwards_kJ_per_mol": {"the rest": -2, "the ligand": 0}}, "ceilings_on_the_rate": {"method": "A rough ceiling, as no path was searched: the equilibrium constant, times the rate at which the two products would rejoin if every collision of hard spheres 5 Å across did so, and at most kT/h. A barrier to rejoining, a change of spin or the need to line up makes the real rate lower, perhaps by powers of ten. It's the forward rate alone, in the high-pressure limit, so a small molecule at a reactor's pressure can be far slower, and a surface far faster. The rates aren't checked against measurements, and an error of 10 kJ/mol changes one 8-fold at 300 °C. The methods share their entropies, whose error can be tenfold too, and isn't in the spread.", "200 °C": {"log10_of_the_rate_per_s": {"ωB97M-V": -7.8, "PBE0-D3(BJ)": -8.5, "r²SCAN-D4": -7.6, "ωB97M(2)": -8.9, "CCSD(T)": -8.3}, "spread_across_methods_in_powers_of_ten": 1.3, "in_ωB97M-V": {"set_by": "the products' parting", "ΔH_kJ_per_mol": 221, "log10_of_the_prefactor_of_exp(−ΔH/RT)_per_s": 16.6}}, "300 °C": {"log10_of_the_rate_per_s": {"ωB97M-V": -3.6, "PBE0-D3(BJ)": -4.1, "r²SCAN-D4": -3.4, "ωB97M(2)": -4.5, "CCSD(T)": -4.0}, "spread_across_methods_in_powers_of_ten": 1.1, "in_ωB97M-V": {"set_by": "the products' parting", "ΔH_kJ_per_mol": 221, "log10_of_the_prefactor_of_exp(−ΔH/RT)_per_s": 16.5}}, "400 °C": {"log10_of_the_rate_per_s": {"ωB97M-V": -0.7, "PBE0-D3(BJ)": -1.1, "r²SCAN-D4": -0.5, "ωB97M(2)": -1.4, "CCSD(T)": -1.0}, "spread_across_methods_in_powers_of_ten": 0.9, "in_ωB97M-V": {"set_by": "the products' parting", "ΔH_kJ_per_mol": 221, "log10_of_the_prefactor_of_exp(−ΔH/RT)_per_s": 16.5}}}, "species": [{"species": "PMe2I", "name": "iododimethylphosphine", "formula": "C2H6IP", "spin": "singlet", "starts_relaxed": {"by the learned potential": 16, "by DFT, until clearly higher": 1}, "in_PBE0-D3(BJ)": {"bonds_to_the_centre": [{"ligand": "Me", "count": 2, "distances_Å": {"P–C": 1.836}, "bond_order": 1.0, "relaxed_force_constant_N_per_m": 286, "ligand's_intrinsic_charge_e": -0.15}, {"ligand": "I", "count": 1, "distances_Å": {"P–I": 2.461}, "bond_order": 0.94, "relaxed_force_constant_N_per_m": 166, "ligand's_intrinsic_charge_e": -0.17}], "angles_degrees": {"C–P–C": [99], "C–P–I": [99]}, "centre's_charge_e": {"intrinsic": 0.48, "Bader": 1.21}, "dipole_moment_D": 2.45, "highest_filled_level_eV": -6.75, "orbital_gap_eV": 5.42, "zero_point_energy_kJ_per_mol": 200.0, "entropy_at_298_K_J_per_mol_K": 343, "strongest_harmonic_infrared_bands_[cm⁻¹,km/mol]": [[346, 16], [681, 16], [893, 32], [969, 22], [1464, 14]], "atoms_Å": "P 0.000 0.000 0.000; C 0.505 -1.708 -0.447; H -0.268 -2.384 -0.070; H 1.444 -1.953 0.048; H 0.613 -1.847 -1.523; C -1.391 0.209 -1.181; H -1.723 1.246 -1.175; H -2.215 -0.417 -0.826; H -1.127 -0.084 -2.197; I 1.739 1.262 -1.199"}}, {"species": "PMe2", "name": "dimethylphosphorus", "formula": "C2H6P", "spin": "doublet", "⟨S²⟩_in_ωB97M-V": 0.753, "starts_relaxed": {"by the learned potential": 16, "by DFT, until clearly higher": 1}, "in_PBE0-D3(BJ)": {"bonds_to_the_centre": [{"ligand": "Me", "count": 2, "distances_Å": {"P–C": 1.839}, "bond_order": 1.02, "relaxed_force_constant_N_per_m": 285, "ligand's_intrinsic_charge_e": -0.17}], "angles_degrees": {"C–P–C": [98]}, "centre's_charge_e": {"intrinsic": 0.34, "Bader": 1.01}, "centre's_intrinsic_spin_population": 0.97, "dipole_moment_D": 1.52, "highest_filled_level_eV": -5.94, "orbital_gap_eV": 3.81, "zero_point_energy_kJ_per_mol": 193.1, "entropy_at_298_K_J_per_mol_K": 293, "strongest_harmonic_infrared_bands_[cm⁻¹,km/mol]": [[718, 21], [967, 27], [1459, 22], [3030, 22], [3103, 15]], "atoms_Å": "P 0.000 0.000 0.000; C 0.549 -0.385 -1.713; H -0.306 -0.633 -2.349; H 1.062 0.476 -2.142; H 1.233 -1.237 -1.720; C -0.792 -1.613 0.393; H -1.197 -1.593 1.405; H -0.068 -2.429 0.323; H -1.608 -1.826 -0.304"}}, {"species": "I", "name": "iodine atom", "formula": "I", "smiles": "[I]", "spin": "doublet", "⟨S²⟩_in_ωB97M-V": 0.753}], "run_times": ["search over shapes, conformers and spins, with the learned potential OrbMol-v2, 2 runs (9 to 10 atoms): 14 to 22 s each on 4 vCPUs (AMD EPYC).", "PBE0-D3(BJ) relaxations and vibrations, in the DFT code, 3 runs (1 to 10 atoms): 6 to 159 s each on 4 vCPUs (AMD EPYC).", "single points in four functionals, with PBE0's charges and bond orders, in the DFT code, 3 runs (1 to 10 atoms): 7 to 120 s each on 4 vCPUs (AMD EPYC).", "PBE0 single points without and with spin–orbit coupling, in the DFT code, 3 runs (1 to 10 atoms): 4 to 40 s each on 4 vCPUs (AMD EPYC).", "CCSD(T) in a triple-zeta basis, and MP2 in a quadruple-zeta one, in the DFT code (10 atoms): 26 s on 16 vCPUs (AMD EPYC).", "CCSD(T) in a triple-zeta basis, and MP2 in a quadruple-zeta one, in the DFT code (9 atoms): 36 s on 8 vCPUs (AMD EPYC).", "CCSD(T) in a triple-zeta basis, and MP2 in a quadruple-zeta one, in the DFT code (1 atoms): 5 s on 4 vCPUs (AMD EPYC).", "PBE0-D3(BJ) single points of the two unrelaxed fragments, in the DFT code (9 atoms): 6 s on 4 vCPUs (AMD EPYC)."]}